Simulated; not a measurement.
{"material": "amorphous Si₆₂Sr₃₈ oxynitride with 37% N", "family": "silicate glasses and oxynitrides", "design": {"base": "Si", "second": "Sr", "second_percent": 38, "third": null, "third_percent": 0, "fourth": null, "fourth_percent": 0, "nitrogen": 37}, "nominal_atomic_percent": {"N": 21.37, "O": 36.39, "Si": 26.19, "Sr": 16.05}, "method": "The learned potential PET-MAD-S 1.6 cooled 6 melts of about 103 atoms (starting temperature 3700 to 4400 K) at 81 to 97 K/ps, with its pressure corrected to DFT's, to 45% of their starting temperature, and then to 300 K in a few ps. r²SCAN+rVV10 then relaxed each glass's atoms and volume at 0 K. Springs kept the hot anions from pairing. So fast a quench leaves more disorder than a real glass has, and the composition may really crystallise or unmix. VASP then calculated the cells in r²SCAN+rVV10 at one k-point, without spin. A cell counts as relaxed if no force is over 0.15 eV/Å. A learned potential proposes how the ions follow a strain or a field, and directions in which it slides are pinned. That can leave one cell's modulus a fifth too high. The moduli are Voigt's averages, an upper bound. Neighbours are counted within 1.32 times the cation's usual distance to its three nearest anions, and their means are over the cations. The mean bond length averages each kind of bond's median. The formation energy is from the elements' crystals and molecules, whose runs had their own cutoff and k-meshes, with no correction. The electrons' responses are plain r²SCAN's. The spectrum is of independent electrons on a finer mesh, with the empty bands raised by HSE06's shift. Tauc's line is fitted where α is 30,000 to 200,000 per cm, and no gap is given where it ends well below the cells' lowest transitions. The index is at 633 nm, from ε∞ in a finite field, with that spectrum's dispersion.", "check_against_measurements": {"summary": "Against measurements on dense films and bulk glasses of oxides and oxynitrides, this method's mean error, and its root-mean-square error in a change, were: density 1% low and 5% (45 cases); Young's modulus 18% low and 21% (29 cases); index 1% high and 3% (34 cases); dielectric constant κ 3% low and 37% (76 cases); Tauc gap 13% low and 23% (31 cases, and 1 with no value). Over amorphous materials of all sorts, they were 1% high and 2% for 50 bond lengths, and 1% high and 13% for 53 coordination numbers. No formation energy or thermal conductivity was compared.", "properties": {"density": {"bar": "met", "least_change_taken_as_resolved": "12%"}, "Young's modulus": {"bar": "missed, with an error in a change of 21% (23% among films), against a bar of 11% and 64% for predicting no change", "least_change_taken_as_resolved": "26%"}, "refractive index": {"bar": "missed, with an error in a change of 4.1% among films, against a bar of 3.5% and 19% for predicting no change", "least_change_taken_as_resolved": "7%"}, "dielectric constant κ": {"bar": "missed, with an error in a change of 37% (45% among films), against a bar of 15% and 90% for predicting no change", "least_change_taken_as_resolved": "57%"}, "Tauc gap": {"bar": "missed, with an error in a change of 23%, against a bar of 9% and 39% for predicting no change", "least_change_taken_as_resolved": "26%"}, "mean bond length": {"bar": "missed, with an error in a change of 2.7% among films, against a bar of 2% and 22% for predicting no change", "least_change_taken_as_resolved": "4%"}, "mean coordination number": {"bar": "missed, with an error in a change of 13% (15% among films), against a bar of 10% and 69% for predicting no change", "least_change_taken_as_resolved": "17%"}}}, "density_g_per_cm3": {"mean": 3.578, "standard_error": 0.029, "cells": 6}, "youngs_modulus_gpa": {"mean": 92.799, "standard_error": 3.867, "cells": 6}, "refractive_index": {"mean": 1.785, "standard_error": 0.002, "cells": 4}, "static_dielectric_constant": {"mean": 11.192, "standard_error": 0.285, "cells": 4}, "tauc_gap_ev": {"mean": 5.049, "standard_error": 0.044, "cells": 4}, "mean_coordination": {"mean": 5.092, "standard_error": 0.028, "cells": 6}, "mean_bond_length_angstrom": {"mean": 2.176, "standard_error": 0.009, "cells": 6}, "formation_energy_ev_per_atom": {"mean": -2.432, "standard_error": 0.008, "cells": 6}, "reuss_lower_bound_on_youngs_modulus_gpa": 83.03, "neighbours": {"N": {"Si": {"number": 2.303, "median_distance_angstrom": 1.705}, "Sr": {"number": 1.614, "median_distance_angstrom": 2.757}}, "O": {"Si": {"number": 1.524, "median_distance_angstrom": 1.659}, "Sr": {"number": 2.084, "median_distance_angstrom": 2.596}}, "Si": {"N": {"number": 1.877, "median_distance_angstrom": 1.705}, "O": {"number": 2.117, "median_distance_angstrom": 1.659}}, "Sr": {"N": {"number": 2.152, "median_distance_angstrom": 2.757}, "O": {"number": 4.737, "median_distance_angstrom": 2.596}}}, "spectrum": {"note": "Near and below the gap it includes the defect states that so fast a quench leaves.", "photon_energy_ev": [4.0, 4.5, 5.0, 5.5, 6.0, 6.5, 7.0, 7.5, 8.0], "epsilon_2": [0.0, 0.009, 0.046, 0.147, 0.392, 0.763, 1.245, 1.787, 2.289]}, "notes_on_the_results": {"remarks": ["HSE06's highest filled and lowest empty levels at Γ, which may be a defect's, lie 4.55, 4.40, 4.12, 4.56 eV apart in the cells. It puts the six levels on each side of the gap 0.95 eV further apart, on average, than r²SCAN does.", "Tauc's line is fitted to the cells' mean r²SCAN spectrum of independent electrons, raised by that much, where α is 30,000 to 200,000 cm⁻¹. α first reaches 10,000 cm⁻¹ at 5.25 eV and 100,000 cm⁻¹ at 6.40 eV.", "The cells' own indices are 1.787, 1.778, 1.788, 1.786, and those cells' mean density is 3.609 g/cm³."]}, "run_times": ["melt and quench on the learned potential PET-MAD-S 1.6 (with VASP's single points, to correct its pressure), 6 runs (102 to 104 atoms): 3,918 to 5,183 s each on 4 vCPUs (Intel Xeon).", "r²SCAN+rVV10 relaxation in VASP, 6 runs (102 to 104 atoms): 236 to 2,550 s each on 16 vCPUs (AMD EPYC, Intel Xeon).", "r²SCAN response to a field in VASP, 4 runs (102 to 104 atoms): 689 to 954 s each on 16 vCPUs (Intel Xeon).", "r²SCAN+rVV10 force constants in VASP, 4 runs (102 to 104 atoms): 433 to 852 s each on 16 vCPUs (AMD EPYC, Intel Xeon).", "r²SCAN+rVV10 elastic constants in VASP, 6 runs (102 to 104 atoms): 673 to 1,516 s each on 16 vCPUs (AMD EPYC, Intel Xeon).", "HSE06 levels in VASP, 4 runs (102 to 104 atoms): 178 to 289 s each on 16 vCPUs (AMD EPYC, Intel Xeon).", "r²SCAN optical spectrum in VASP, 4 runs (102 to 104 atoms): 451 to 1,114 s each on 16 vCPUs (AMD EPYC, Intel Xeon)."]}